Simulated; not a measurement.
{"formula": "Rb2ZrO3", "space_group": "Cmcm", "property": "effective masses", "method": {"name": "r²SCAN without spin–orbit coupling or phonons, as the bare bands' conductivity masses, averaged over each edge's carriers at 300 K", "program": "The DFT code and BoltzTraP2 26.3.1", "known_error": "In our tests against HSE06 with spin–orbit coupling, r²SCAN's mean masses were 8% off for the electrons of 12 semiconductors and 13% off for the holes of nine, which were mostly too light."}, "notes": ["A carrier's mass is the harmonic mean over directions.", "The distance to the next band is the least at one k-point, among the states within 0.1 eV of the edge.", "Coordinates of k are in the reciprocal axes of the conventional cell.", "The remaining notes are on the crystal's structure and ground state.", "The gap in r²SCAN is typically 20 to 30% too narrow, by our tests."], "values": {"electron_mass_mₑ": 0.48, "electron_masses_by_direction_mₑ": {"along a": 0.47, "along c": 0.47, "along b": 0.49}, "electron_density_of_states_mass_mₑ": 0.47, "effective_density_of_conduction_states_at_300_K_per_cm3": 8.1e+18, "conduction_bottom_at": "Γ", "distance_to_the_next_conduction_band_eV": 0.91, "hole_mass_mₑ": 2.3, "hole_masses_by_direction_mₑ": {"along c": 1.2, "along b": 2.3, "along a": 37}, "hole_density_of_states_mass_mₑ": 3.6, "effective_density_of_valence_states_at_300_K_per_cm3": 1.7e+20, "valence_top_at": "zone-boundary point k = (1, 0, 0)", "distance_to_the_next_valence_band_eV": 0.04}, "structure": {"cell": {"a": 10.765, "b": 7.401, "c": 5.895}, "sites": [["Rb", "8g", 0.1629, 0.1425, 0.25], ["Zr", "4c", 0, 0.5876, 0.25], ["O", "4c", 0, 0.8456, 0.25], ["O", "8e", 0.3754, 0, 0]], "relaxed_in": "r²SCAN", "starting_structure": "a calculated one from the Open Quantum Materials Database"}, "ground_state": {"method": "r²SCAN", "program": "dft", "energy_above_hull_meV_per_atom": 0, "magnetic_order": "none"}, "run_times": {"this_property": ["r²SCAN single point with band energies, 2 runs (12 atoms, 36 k-points): 7 s (bands at 4 k-points) and 13 s (bands at 48 k-points) on 4 vCPUs (AMD EPYC).", "r²SCAN single point with band energies, 4 runs (12 atoms, 36 k-points): from 9 s (bands at 320 k-points) to 11 s (bands at 251 k-points) on 16 vCPUs (AMD EPYC), summing to 40 s.", "BoltzTraP2, band interpolation and Boltzmann transport (12 atoms, 6 bands, 536 irreducible k-points): 18 s on 4 vCPUs (Intel Xeon).", "Together these used 13 vCPU-minutes."]}}